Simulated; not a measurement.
{"formula": "RbClO2", "space_group": "Cmcm", "property": "relaxed structure and formation energy", "method": {"name": "r²SCAN", "program": "dft", "known_error": "On oxides and halides in our tests, it missed measured formation enthalpies by 0.07 eV per atom and volumes by 1% on average. Its competing phases and elements may have used any of our builds. Put on one zero, their energies agreed within 0.13 meV per atom in nine of ten, but about one magnetic run in fifty ended in another state."}, "notes": ["A learned potential took the relaxation's first steps, and DFT finished it. No distortion of lower symmetry was looked for, except any that an order of spins or orbitals brings, so the crystal may be unstable against one.", "The hull is built from a list of measured and predicted phases of these elements, in the same method. Most of those were relaxed by a learned potential and then loosely by DFT, which in a few left the potential's cell as it was.", "The formation energy is relative to bcc Rb, Cl₂ molecules and O₂ molecules.", "Our list of phases has no other structure of this formula, so none was compared.", "The gap in r²SCAN is typically 20 to 30% too narrow, by our tests."], "values": {"formation_energy_eV_per_atom": -0.769, "energy_above_hull_meV_per_atom": 357, "cohesive_energy_eV_per_atom": 2.7, "band_gap_eV": 2.87, "gap_is_direct": false, "least_direct_gap_eV": 3.42, "density_g_per_cm3": 3.17, "volume_Å3_per_atom": 20.03, "magnetic_order": "none", "dimensions_of_bonding": 3, "is_polar": false, "nearest_neighbours_Å": {"Cl–O": 1.57, "Rb–O": 2.95}, "neighbours": {"Rb": "8 O (4 at 2.95 and 4 at 3.14 Å)", "Cl": "2 O at 1.57 Å (109° apart)", "O": "1 Cl at 1.57 Å and 4 Rb (2 at 2.95 and 2 at 3.14 Å)"}, "shortest_distances_of_other_pairs_Å": {"Rb–Rb": 3.91}, "lowest_mixture_of_other_formulas": [{"formula": "O2", "space_group": "C2/m", "share_of_atoms": 0.5, "formation_energy_eV_per_atom": -0.028, "structure_is_from": "the Materials Project"}, {"formula": "RbCl", "space_group": "Fm-3m", "share_of_atoms": 0.5, "formation_energy_eV_per_atom": -2.225, "structure_is_from": "the Materials Project"}], "energy_above_that_mixture_meV_per_atom": 357}, "structure": {"cell": {"a": 6.351, "b": 6.46, "c": 7.811}, "sites": [["Rb", "4a", 0, 0, 0], ["Cl", "4c", 0, 0.4664, 0.25], ["O", "8g", 0.2011, 0.3242, 0.25]], "relaxed_in": "r²SCAN", "before_relaxation": {"source": "a calculated one from the Materials Project", "space_group": "Cmcm", "cell": {"a": 6.482, "b": 6.674, "c": 8.013}, "sites": [["Rb", "4a", 0, 0, 0], ["Cl", "4c", 0, 0.4642, 0.25], ["O", "8g", 0.1997, 0.3268, 0.25]]}}, "notes_on_the_results": {"notes": ["The relaxed crystal is itself among the listed phases, one from the Materials Project, and the Materials Project or the COD lists a sample in its space group.", "No moments survive from a start with parallel spins.", "The band gap is indirect, from Γ to the zone-boundary point k = (0, 1, 0). The least direct gap lies at the zone-boundary point k = (0.5, 0.5, 0). Here k is in the reciprocal axes of the conventional cell."]}, "run_times": {"relaxation_and_ground_state": ["r²SCAN single point, 2 runs (8 atoms): 9 s (75 k-points, spin-polarised) and 12 s (240 k-points) on 4 vCPUs (AMD EPYC).", "r²SCAN relaxation (8 atoms, 75 k-points, 7 steps): 12 s on 4 vCPUs (AMD EPYC).", "r²SCAN single point with band energies, 2 runs (8 atoms, 75 k-points): 7 s (bands at 37 k-points) and 13 s (bands at 100 k-points) on 4 vCPUs (AMD EPYC).", "Together these used 3.5 vCPU-minutes."]}}